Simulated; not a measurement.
{"formula": "Mg2HgZnSe4", "space_group": "I-42m", "property": "point defect", "of": {"defect": "F on Se's site"}, "method": {"name": "r²SCAN+rVV10 supercell at one k-point, searched from several starting structures in PBEsol, corrected for its size, and set against HSE06's band edges", "program": "VASP 6.6.1, with our DFT code for the band edges and the permittivity, and pydefect 0.10.1 for the correction", "known_error": "Twenty donors' levels were 0.15 eV from measured ones on average, but the seven deeper than 0.1 eV were 0.4 off and the worst 1.4; formation energies were 0.5 eV off for Schottky and Frenkel pairs, nearly all in halides, and a like calculation of neutral oxygen vacancies was 0.8 eV off."}, "notes": ["Charges from +1 to −1 were calculated, in a supercell of 48 atoms whose images lie 11.1 Å apart. There, at one mean-value k-point, away from Γ, VASP relaxed twelve defect structures with PBEsol, and then, with r²SCAN+rVV10, the best at each charge that the defect held. A relaxation stops, often at its first step in the second functional, once it is predicted to gain under 4 meV more in the first or 8 meV in the second, and that gain is counted. One that runs out of steps may have up to 50 meV left. The size correction (after Kumagai and Oba) uses a static permittivity of 9.8 to 10.1 by axis.", "F₂ is taken as no richer than at 1000 K and 1 bar, and all else is at 0 K.", "Only the nearest neighbours are listed, so longer bonds may be left out.", "The remaining notes are on the crystal's structure and ground state.", "The gap in r²SCAN+rVV10 is typically 20 to 30% too narrow, by our tests.", "With spin–orbit coupling a gap in r²SCAN+rVV10 is usually too narrow, so it needn't be nearer the real one than the gap without."], "caution": "Some of these results are doubtful; see the notes after them.", "structure": {"cell": {"a": 5.936, "c": 11.681}, "sites": [["Mg", "4d", 0, 0.5, 0.25], ["Hg", "2a", 0, 0, 0], ["Zn", "2b", 0, 0, 0.5], ["Se", "8i", 0.2338, 0.2338, 0.3747]], "relaxed_in": "r²SCAN+rVV10", "starting_structure": "a calculated one from the Alexandria database"}, "values": {"host_band_gap_eV": 2.13, "stable_charges": [1, -1], "further_charges_may_be_stable": true, "transition_levels": [{"charges": "+1/-1", "above_valence_band_eV": 1.71, "below_conduction_band_eV": 0.42}], "formation_energy_with_fermi_level_at_valence_band_top_eV": {"+1": 0.14, "-1": 3.56}, "formation_energy_with_fermi_level_in_mid_gap_eV": 1.2, "growth_for_these_energies": {"favours_the_defect": "most", "chemical_potentials_from_elements_at_0_K_eV": {"F": -4.59, "Se": -0.51}, "in_equilibrium_with": ["the phases into which the crystal would decompose, in its place", "elemental Hg", "solid HgSe from the Materials Project", "solid MgSe from the Materials Project", "solid MgF₂ from the Materials Project"]}}, "ground_state": {"method": "r²SCAN+rVV10", "program": "our DFT code", "energy_above_hull_meV_per_atom": 29, "magnetic_order": "none"}, "notes_on_the_results": {"notes": ["Aligned by the mean electrostatic potential, HSE06's valence-band top lies 0.31 eV below r²SCAN+rVV10's, and its conduction-band bottom 0.21 eV above r²SCAN+rVV10's, whose gap is 1.61 eV with the supercell's settings. These values leave out spin–orbit coupling, which narrows the ground state's gap by 0.11 eV. Unless it is said below, a deep level stays put while those edges move, so its depth changes by that edge's shift.", "The level (+1/−1) takes more than one electron at once, but there the charge 0 lies 0.06 eV higher with its electron self-trapped (and its self-interaction taken out), so near that a negative U isn't shown.", "At a charge of +1, it has 2 Mg at 1.90 Å, where Se had 1 Zn at 2.45 Å, 2 Mg at 2.56 Å and 1 Hg at 2.67 Å (of which 1 Hg is now 3.90 Å away and 1 Zn is now 3.64 Å away), and lies 0.9 Å off the site. At a charge of −1, it has 2 Mg at 1.88 Å, where Se had 1 Zn at 2.45 Å, 2 Mg at 2.56 Å and 1 Hg at 2.67 Å (of which 1 Hg is now 3.00 Å away and 1 Zn is now 3.77 Å away), and lies 1.6 Å off the site, and one Hg atom has moved 1.2 Å towards the defect's site.", "These energies put the crystal 29 meV per atom above its competing phases of other formulas, which is within the functional's error, so it is taken as level with them, which narrows the chemical potentials' range or fixes them.", "The following capture's numbers are only for information, and aren't settled, since one of its two states is never stable. At a charge of 0 the defect can capture a hole from the valence-band top, which frees 1.77 eV. The atoms then move, by 12.9 amu^½ Å in mass-weighted distance, and give 0.95 eV to phonons, so the emission peaks at 0.83 eV. Of that relaxation, 0.12 eV is the correction for the cell's size, mostly for the ions' polarisation beyond it. The motion and its forces are only those within the cell. By the forces that set off that motion, the phonons' mean energy is 15 meV, and so the Huang–Rhys factor is 62. That makes the band 0.28 eV wide at half its height in the cold, and 0.53 eV at 300 K. The two states' parabolas cross 0.18 eV up, which is the classical barrier to capture without light. Any error in HSE06's gap passes into these energies. This capture is at the level (+1/0), 1.77 eV above the valence-band top and 0.36 eV below the conduction-band bottom. That isn't among the levels above, since the state at a charge of 0 misses being stable by 0.06 eV where it comes nearest. In that state the electron traps itself. 40% of its orbital is on one Hg, with 40% in all on three Se nearby. The Hg's 3 bonds to Se, of 2.58 to 2.61 Å, lengthen by between 0.18 and 0.22 Å. The Hg moves 0.91 Å relative to those neighbours.", "With the Fermi level at the valence-band top, the formation energy is 1.91 eV at a charge of 0. By these runs that charge is never stable."]}, "run_times": {"this_property": ["Our DFT code, r²SCAN single point, 2 runs (8 atoms): 8 s (75 k-points) and 9 s (200 k-points) on 4 vCPUs (Intel Xeon 6975P-C).", "Our DFT code, r²SCAN single point with band energies, 3 runs (8 atoms): from 9 s (75 k-points, bands at 3 k-points) to 15 s (75 k-points, bands at 49 k-points) on 4 vCPUs, summing to 33 s.", "Our DFT code, HSE06 single point (8 atoms, 75 k-points): 30 s on 16 vCPUs (AMD EPYC).", "Our DFT code, r²SCAN DFPT Γ-point phonons, permittivity and Born charges with their ground state (8 atoms, 75 k-points, 7×7×7 k-mesh for the density and further k-points of its own for the field's response): 88 s on 4 vCPUs (AMD EPYC 9R45).", "pydefect, finite-size charge corrections, 14 runs: 2 to 4 s each on 4 vCPUs, summing to 38 s.", "Its runs, timed or not, include those on the perfect crystal, and any on an element, but not those behind its hull of competing phases."]}}